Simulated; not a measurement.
{"formula": "La7GdO12", "space_group": "I2_12_12_1", "property": "lattice thermal conductivity", "of": {"temperature_K": 600}, "method": {"name": "the phonons' Boltzmann equation with three-phonon, four-phonon and isotope scattering but none by spins, and wave-like tunnelling between branches, on forces from r²SCAN", "program": "The DFT code, phono3py 4.13 and FourPhonon 1.3, with our own scripts for the force constants", "known_error": "In our test of r²SCAN near 300 K on 7 crystals with such strongly damped phonons, it was typically a factor of 1.4 from the measured value, and mostly too low. None of those was a metal or a magnet, or held hydrogen."}, "notes": ["La and Gd are ordered here on sites with like surroundings, over which a real sample may mix them at random. The conductivity is the ordered model's. Scattering by disorder is left out, so the disordered alloy's may be several times lower, above all where it mixes unlike masses.", "The conductivity is a mean over directions, for the perfect lattice as it is at 0 K, whether or not that survives to this temperature.", "The force constants were fitted to the forces in 70 randomly displaced supercells, with Born charges found by perturbation theory with PBEsol, on the crystal as relaxed in that.", "The forces are those of the ferromagnetic state that was calculated, at 0 K. Heat that the spins carry is left out, and so is their scattering of phonons. That scattering would lower the lattice's part, above all where the spins are disordered. In our test at 300 K, MnF₂, MnO and MnTe, and NiO and Fe₂O₃ with a U, came out at 0.7 to 1.4 times their measured conductivities, but Cr₂O₃ at 3.4 times.", "The strongest bonds set the cubic forces' share, which says little of a loosely held atom.", "The carriers' medians are weighted by the heat that each mode carries, and that of the free path needn't be the product of the other two. These medians follow whichever modes still carry the heat, so more scattering can raise them.", "Branches are counted from the lowest at each wavevector.", "The phonons' mesh has 250 wavevectors, and a listed mode's share of the heat is that of all its equivalent wavevectors together. The modes nearest Γ also stand for the longer waves that the mesh misses, so their shares, and those of the lowest frequencies, depend on the mesh.", "Tunnelling between branches is in the conductivity, and is left out of the shares of the heat and of the medians.", "The grains' walls are taken to scatter every phonon. The values by axis within one grain have the bulk crystal's tunnelling.", "An element's sites are numbered in the order in which the structure lists them.", "The heat capacity and the diffusivity too are the vibrations' alone.", "Wavevectors q are in the reciprocal axes of the conventional cell.", "The remaining notes are on the crystal's structure and ground state.", "The gap in r²SCAN is typically 20 to 30% too narrow, by our tests.", "r²SCAN can choose the wrong magnetic order, or give one to a crystal that really has none."], "caution": "Some of these results are doubtful; see the notes after them.", "values": {"conductivity_W_per_m_K": 3.1, "conductivity_by_axis_W_per_m_K": {"a": 3.2, "b": 3.1, "c": 3.1}, "isotopically_pure_conductivity_W_per_m_K": 3.1, "conductivity_in_100_nm_grains_W_per_m_K": 2.3, "conductivity_by_axis_within_one_100_nm_grain_W_per_m_K": {"a": 2.3, "b": 2.3, "c": 2.2}, "frequency_below_which_heat_is_carried_in_100_nm_grains_cm-1": {"50%": 51, "90%": 117}, "percent_of_heat_by_the_lowest_three_branches_in_100_nm_grains": 64, "lattice_thermal_diffusivity_mm2_per_s": 1.4, "isochoric_heat_capacity_MJ_per_m3_K": 2.21, "heat_carriers": {"median_free_path_nm": 45, "median_speed_km_per_s": 2.6, "median_lifetime_ps": 14, "percent_of_heat_capacity_that_carries_half_the_heat": 0.46}, "frequency_below_which_heat_is_carried_cm-1": {"50%": 43, "90%": 99}, "percent_of_heat_by_frequency_cm-1": {"0 to 40": 48, "40 to 60": 23, "60 to 80": 15, "80 to 100": 4, "100 to 120": 4, "120 to 140": 2, "over 140": 4}, "percent_of_heat_by_branch": {"1": 27, "2": 24, "3": 24, "4": 5, "5": 1, "6": 2, "7 to 120": 17}, "modes_that_carry_the_most_heat": [{"branch": 3, "at": "q = (0, 1/5, 0)", "equivalent_wavevectors": 2, "frequency_cm-1": 31, "speed_km_per_s": 5.2, "lifetime_ps": 33, "percent_of_heat": 3.2}, {"branch": 3, "at": "q = (0, 0, 1/5)", "equivalent_wavevectors": 2, "frequency_cm-1": 31, "speed_km_per_s": 5.2, "lifetime_ps": 33, "percent_of_heat": 3.2}, {"branch": 3, "at": "q = (1/5, 0, 0)", "equivalent_wavevectors": 2, "frequency_cm-1": 31, "speed_km_per_s": 5.2, "lifetime_ps": 32, "percent_of_heat": 3.1}, {"branch": 3, "at": "q = (1/5, 1/5, 1/5)", "equivalent_wavevectors": 8, "frequency_cm-1": 56, "speed_km_per_s": 5.2, "lifetime_ps": 8.9, "percent_of_heat": 2.6}, {"branch": 3, "at": "q = (1/5, 1/5, 0)", "equivalent_wavevectors": 4, "frequency_cm-1": 45, "speed_km_per_s": 5.2, "lifetime_ps": 14, "percent_of_heat": 2.4}, {"branch": 3, "at": "q = (1/5, 0, 1/5)", "equivalent_wavevectors": 4, "frequency_cm-1": 45, "speed_km_per_s": 5.2, "lifetime_ps": 14, "percent_of_heat": 2.3}, {"branch": 3, "at": "q = (0, 1/5, 1/5)", "equivalent_wavevectors": 4, "frequency_cm-1": 45, "speed_km_per_s": 5.2, "lifetime_ps": 14, "percent_of_heat": 2.3}, {"branch": 1, "at": "q = (1/5, 1/5, 1/5)", "equivalent_wavevectors": 8, "frequency_cm-1": 26, "speed_km_per_s": 2.4, "lifetime_ps": 31, "percent_of_heat": 2.0}], "heat_capacity_weighted_anharmonic_linewidth_percent_of_frequency": 5.2, "cubic_forces_at_classical_thermal_displacements_percent_of_harmonic": 21, "four_phonon_percent_of_heat_carrying_phonons_scattering": 6, "tunnelling_percent_of_conductivity": 24}, "structure": {"cell": {"a": 11.294, "b": 11.302, "c": 11.319}, "sites": [["La", "4a", 0.2208, 0, 0.25], ["La", "4a", 0.724, 0, 0.25], ["La", "4b", 0.25, 0.7783, 0], ["La", "4c", 0, 0.25, 0.2186], ["La", "4c", 0, 0.25, 0.7234], ["La", "8d", 0.0011, 0.0038, 0.9975], ["Gd", "4b", 0.25, 0.2811, 0], ["O", "8d", 0.1006, 0.1375, 0.3713], ["O", "8d", 0.108, 0.3556, 0.8741], ["O", "8d", 0.1284, 0.1019, 0.6405], ["O", "8d", 0.129, 0.3973, 0.1356], ["O", "8d", 0.1391, 0.3725, 0.6027], ["O", "8d", 0.1442, 0.1335, 0.0978]], "relaxed_in": "r²SCAN", "starting_structure": "a guess, made by putting other elements into another crystal's structure, and relaxing or resizing it with learned potentials"}, "ground_state": {"method": "r²SCAN", "program": "dft", "energy_above_hull_meV_per_atom": 8, "magnetic_order": "ferromagnetic", "kind_of_order_is_decided_in_this_method": false}, "notes_on_the_results": {"notes": ["The conductivity would be 5% higher without four-phonon scattering, and unchanged in the relaxation-time approximation.", "Our own correction for the longest sound waves, which phono3py's mesh samples poorly, gives 12% of the conductivity.", "Tunnelling isn't calculated again for the mean values without four-phonon scattering, with one isotope of each element and in grains, but is held at 0.75 W/(m K).", "By the fitted force constants, the lowest optical mode at Γ is 74 cm⁻¹, with 92% of its kinetic energy on La (70% on La6); and the lowest mode of the waves that double the cell, at q = (0, 1/2, 1/2), is 46 cm⁻¹, with 67% of its kinetic energy on La (25% on La6 and 13% on La4), 22% on Gd and 12% on O.", "At 600 K its phonons are strongly damped. Heat then also shifts their frequencies, which is left out, and can change the value by a third or more.", "A separate calculation of its harmonic spectrum, by frozen waves, found no imaginary mode at its own wavevectors.", "The remaining notes are on the crystal's structure and ground state.", "The magnetic order is undecided, since the lowest states are too close to rank with confidence."]}, "run_times": {"this_property": ["Drawing of randomly displaced supercells: 4 s on 4 vCPUs (AMD EPYC).", "r²SCAN single point, 74 runs (spin-polarised): from 49 s (120 atoms, 2 k-points) to 5.4 min (200 atoms, 4 k-points) on 16 vCPUs (AMD EPYC), summing to 3.0 h.", "PBEsol single point (40 atoms, 16 k-points, spin-polarised): 82 s on 4 vCPUs (AMD EPYC).", "PBEsol single point (40 atoms, 72 k-points, spin-polarised): 61 s on 16 vCPUs (AMD EPYC).", "PBEsol relaxation (40 atoms, 16 k-points, spin-polarised, 5 steps): 38 s on 16 vCPUs (AMD EPYC).", "PBEsol single point with band energies, 2 runs (40 atoms, 72 k-points, spin-polarised): 76 s (bands at 8 k-points) and 2.7 min (bands at 40 k-points) on 16 vCPUs (AMD EPYC).", "PBEsol DFPT permittivity and Born charges with their ground state (40 atoms, 16 k-points, 16-point k-mesh for the field's response in a reduced basis, spin-polarised): 11 min on 16 vCPUs (AMD EPYC).", "phono3py and FourPhonon, phonon Boltzmann transport with three-phonon scattering and randomly sampled four-phonon processes, after a fit of force constants to given forces (40 atoms, 250 three-phonon q-points): 17 min on 16 vCPUs (AMD EPYC).", "Together these used 58 vCPU-hours."]}}